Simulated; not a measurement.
{"title": "A matched pair for the selective deposition of HfO₂: Hf(NO₃)₄, with Hacac as the inhibitor, on W(110) and on SiO₂", "precursor": "Hf(NO₃)₄ [tetrakis(nitrato)hafnium]", "inhibitor": "Hacac [acetylacetone (enol)]", "co-reactant": "H₂O [water]", "series": ["Selective deposition: each precursor, after Hacac [acetylacetone (enol)], on two surfaces. The first is bare W(110), and the second is amorphous SiO₂ with 4.1 OH per nm²", "Selective deposition: Hf(NO₃)₄ [tetrakis(nitrato)hafnium], after each inhibitor, on two surfaces. The first is bare W(110), and the second is amorphous SiO₂ with 4.1 OH per nm²"], "method": "Plane-wave PAW DFT, on periodic slabs. Learned potentials quenched any glass and proposed the poses and paths, and r²SCAN+rVV10 refined the lowest, so it gives the structures, bond lengths and charges. The other functionals' energies are single points on those structures, with hybrids only where the slab has a gap. A lower pose or path may exist, and only a few sorts of first reaction were searched. On a layer those were up to three sorts at what is left of the surface, and one attack on the inhibitor.", "known_errors": "Such calculations failed our test of whether they predict a measured selectivity. A kinetic rule, which we fixed beforehand, turned their energies into a call of growth on one surface, on the other, or with no selectivity. It was right for 22 of 50 published cases (44%), where always saying “no selectivity” is right for 25. Of the 25 selective cases it got 6 and had 3 backwards, and it called 9 of the other 25 selective. Where all the functionals agreed it was right for 19 of 38. On 24 further cases it got 11, as does that same guess. This tests the slabs, the energies and that rule together, and says nothing of any one energy's accuracy. The simpler comparisons of rates that are given here weren't tested themselves, and neither they nor the methods' agreement should be read as a forecast of whether or where a film grows. Each surface is one small, ideal patch, which is taken to stay as it is. A rate is that of the most reactive site that was found, however scarce, so a face with few such sites can seem as reactive as one with many. Steps, grain boundaries, dirt, later reactions, the precursor's decomposition in the gas and the growth of nuclei are left out, so a ratio of first steps' rates isn't a film's selectivity. This method's transition states missed our check against measurements: r²SCAN+rVV10 put 18 of 19, mostly of small molecules on silicon and metals, lower against the gas than experiments do, and was off by 0.38 eV on average (76% of their mean size, or 3.7 decades in a rate at 250 °C), and rev-vdW-DF2 by 0.30 eV (59%). A second check judged r²SCAN+rVV10's mean errors by pass marks that we fixed beforehand. Its measurements are mostly of small molecules, and its desorptions mostly of weakly bound ones, near 200 K. The 55 free-energy barriers to desorption from metals were 22% off, mostly too high, which passes, but is no better than guessing one value for all (rev-vdW-DF2 was 30% off, mostly too low, and misses). Without Au and Ag r²SCAN+rVV10's error is 32%, which would miss. The 31 on bare oxides and graphite were 18% off, which passes (rev-vdW-DF2 was 29% off, and misses). The 20 prefactors of desorption were 1.5 decades off, mostly too high, which only just passes, but is no better than guessing one value for all. The 16 free-energy barriers to a first reaction on metals were 26% off, mostly too low, which misses (rev-vdW-DF2 was 26% off, mostly too low, and misses). The 14 free-energy barriers to a layer's decomposition on metals were 51% off, mostly too high, which misses, and is no better than guessing one value for all (rev-vdW-DF2 was 50% off, and misses). The worst was four times too high, in a perfect layer that left its fragments no free site, and 3 more layers gave no value. The 10 chances that a precursor reacts at a collision were 4.2 decades off, too high in 8, which misses, and is no better than guessing one value for all (rev-vdW-DF2 was 4.0 decades off, too high in 8, and misses). About half of those references are our estimates from the dose that saturates a face, whereas the calculation is for its best site. The 12 chances that H₂ or CH₄ reacts at a collision with a metal were 1.6 decades off, too high in 12, which passes (rev-vdW-DF2 was 1.0 decades off, too high in 10, and passes). The 43 full layers' densities were 27% off, which misses. On metals the outcome was right for 42 of 43 molecules that react on heating, and 18 of 27 that leave whole, which misses. Another 5 of its slowest cases hadn't ended. No rate was checked for a precursor of Mo, Ru or Hf, on a native oxide, or for any precursor on a layer. The SiO₂ slab isn't in its lowest form. The values here count from the slab as it was prepared, unless they say otherwise.", "definitions": "Energies are electronic ones, in eV, with no zero-point term. A binding energy, a top and a reaction energy count from the surface and the molecule apart, and are negative where they lie lower. A reaction's top is its highest saddle, or what stands in for one, and its products may lie higher still. Its barrier is that top above the whole molecule's bound state, as it's given. No barrier was searched between that state and the gas or a path's start, so the desorption barrier is taken as the binding's size. A reaction's values are those of the site where its path was followed, and its product may lie lower at another. A table of the fastest reaction's rates takes each method's own fastest at each temperature. But on a layer each reaction's way in from the gas was followed too, and gives the top where it's the harder step. A layer's loss counts from the intact layer, with any co-reactant apart. It's that of one of the better-held molecules, so a weaker one may go sooner, and the last ones later. A method that has no value for it is given r²SCAN+rVV10's in the fates. Those and the uptakes are a freshly dosed layer's, before any co-reactant. A star marks what is bound to the surface, and ·H a molecule or ligand that has taken up a hydrogen.", "rates": {"about": "Rates are by transition-state theory, from each named method's energies on r²SCAN+rVV10's structures, with a value for each temperature. The spread is the range of the methods' logarithms. rev-vdW-DF2 and optB88-vdW are close kin, so their agreement shows little. Gases are ideal, with their translation, rigid rotation, symmetry number and spin. Calculated vibrations are r²SCAN+rVV10's harmonic ones, of the whole molecule and of the surface's light atoms that it engages. A small imaginary one counts as real, and any under 50 cm⁻¹ is raised to that. Estimated vibrations come from a rule of ours, which turns a gas's rigid motions into soft vibrations and is fitted to calculated ones, so their prefactors are only typical ones. On 919 calculated states, most of them outside that fit, it misses the free energy's thermal part by 12% on average (about 13-fold in a rate at 280 °C), and by far more with bulky ligands, so it's shifted to match a like calculated state where there is one. For a bulky precursor that is bonded or reacting on an insulator's layer, that shift instead comes from fits of ours to how tightly its structure is held, made on about 4,000 calculated states. With each face left out in turn, they miss those states' thermal part by 5% on average (about threefold in a rate at 250 °C). They're less sure in the most crowded states, and at a top that is no saddle. On a conductor's layer the same fits are used, and are less sure, since they were made on insulators. They're corrected there by half of their mean miss on the clean face, for that precursor or else for others. Every site is taken to cover 0.2 nm², to match the calculated one, to ignore its neighbours and to trap each molecule that strikes it while it's empty. Desorption follows from that by detailed balance. “At once” marks a constant over kT/h, about 10¹³ s⁻¹, where this theory fails and no spread is given. A reaction's rate is how fast an unreacted site is converted for good, if that were its only reaction. A product can fall back until its by-product leaves, or until a further step uses it up, which is assumed to take a second. Only the time that a site spends unreacted is counted, so a rate can exceed that step's. A reaction with no barrier, whose product lies below the bound molecule, is taken straight from the gas, with no wait as that molecule, so its rate is an upper limit. A layer's group that leaves as a molecule counts as lost only once it's in the gas. An H atom that splits off an arriving molecule on a metal is assumed not to return. The rate includes the wait for a molecule, so it can't exceed the collisions, and methods that all reach that limit may still differ on the barrier. Tunnelling, other conformers and a weakly bound molecule's free gliding are left out, so the spread isn't the whole error. These are single steps on an ideal face, and not rates of growth.", "celsius": [150, 250, 350], "pressures_Pa": {"precursor": 10, "inhibitor": 100, "co-reactant": 100}}, "surfaces": {"W(110)": {"is": "bare W(110)", "work_function_eV": {"r²SCAN+rVV10": 4.99}}, "SiO₂": {"is": "amorphous SiO₂ with 4.1 OH per nm²", "note": "This is one patch of 1.5 nm² of one glass, whose sites differ from each other and from other patches'. It has strained small rings, and hollows about 5 Å deep.", "slab's_band_edges_from_the_vacuum_eV": {"r²SCAN+rVV10": {"highest_filled": -8.15, "lowest_empty": -1.93}, "HSE06-D3(BJ)": {"highest_filled": -9.09, "lowest_empty": -1.75}}}}, "precursor_on_the_clean_surfaces": {"W(110)": {"cell": "1.13 nm², 64 atoms before the gas, 3×3 k-points and 540 eV", "doubts": ["Some of these results are doubtful; see the notes after them."], "whole_molecule": "No adsorbed state in which it stays whole is given.", "fastest_reaction_by_r²SCAN+rVV10_at_250_C": {"equation": "Hf(NO₃)₄ → HfN₃O₁₀* + O* + NO*, in which further bonds part too", "doubts": ["Some of these results are doubtful; see the notes after them."], "sort": "scission of its N–O bond", "bader_charge_of_the_gas's_atoms_at_its_end_e": -3.96, "reaction_energy_eV": {"r²SCAN+rVV10": -11.21, "rev-vdW-DF2": -10.42, "optB88-vdW": -10.83, "spread": "0.79 eV (7%)"}, "vibrations": "calculated", "notes_on_the_results": {"doubts": ["No barrier was found on the path to its product, so its rate is an upper limit.", "Bonds other than its own changed too, and the energies include that."]}}, "log10_rate_of_the_fastest_reaction_per_site_per_second": {"r²SCAN+rVV10": [4.1, 4.0, 4.0], "rev-vdW-DF2": [4.1, 4.0, 4.0], "optB88-vdW": [4.1, 4.0, 4.0], "spread": [0.0, 0.0, 0.0]}, "notes_on_the_results": {"doubts": ["No bound state of the whole molecule was found, as the poses that DFT relaxed reacted.", "The search for poses also met a reacted state (Hf(NO₃)₄ → HfN₃O₇* + NO* + O* + O* + O* + O*) at about -26.1 eV in r²SCAN+rVV10, below the bound molecule and every product on the surface that is given. No path to it is given, so the molecule may be held more firmly than these values and rates suggest."]}}, "SiO₂": {"cell": "1.45 nm², 101 atoms before the gas, 1×1 k-points and 540 eV", "whole_molecule": {"held_by": "1 bond between its Hf and the face's O and 2 hydrogen bonds between its O and the face's H", "shortest_distances_Å": {"its Hf to the face's O": 2.3, "its O to the face's H": 1.88}, "its_most_stretched_bond": "Hf–O, by 8%", "bader_charge_of_the_bound_molecule_e": -0.08, "binding_energy_eV": {"r²SCAN+rVV10": -1.58, "rev-vdW-DF2": -1.32, "optB88-vdW": -1.7, "HSE06-D3(BJ)": -1.44, "ωB97M-V": -1.6, "spread": "0.38 eV (24%)"}, "vibrations": "calculated", "desorption": {"log10_prefactor_per_second_at_250_C": 20.7, "log10_rate_constant_per_second": {"r²SCAN+rVV10": [3.1, 6.4, 8.7], "rev-vdW-DF2": [6.2, 9.0, 10.8], "optB88-vdW": [1.6, 5.3, 7.7], "HSE06-D3(BJ)": [4.7, 7.8, 9.8], "ωB97M-V": [2.8, 6.3, 8.6], "spread": [4.6, 3.7, 3.1]}}}, "fastest_reaction_by_r²SCAN+rVV10_at_250_C": {"equation": "O–H* + Hf(NO₃)₄ → O–Hf(NO₃)₃* + HNO₃", "sort": "exchange of its NO₃ with the face's O–H", "lengths_at_its_top_Å": {"O–H, parting": 0.97, "H–O, forming": 2.13, "Hf–O, forming": 2.3}, "barrier_eV": {"r²SCAN+rVV10": 1.09, "rev-vdW-DF2": 1.07, "optB88-vdW": 1.18, "HSE06-D3(BJ)": 1.09, "ωB97M-V": 1.05, "spread": "0.13 eV (12%)"}, "top_eV": {"r²SCAN+rVV10": -0.49, "rev-vdW-DF2": -0.25, "optB88-vdW": -0.52, "HSE06-D3(BJ)": -0.35, "ωB97M-V": -0.55, "spread": "0.30 eV (61%)"}, "reaction_energy_with_the_by_product_in_the_gas_eV": {"r²SCAN+rVV10": -0.33, "rev-vdW-DF2": -0.19, "optB88-vdW": -0.35, "HSE06-D3(BJ)": -0.32, "ωB97M-V": -0.33, "spread": "0.16 eV (48%)"}, "the_same_with_the_product_settled_to_a_lower_form_which_the_rates_do_not_use_eV": {"r²SCAN+rVV10": -0.5, "rev-vdW-DF2": -0.39, "optB88-vdW": -0.57, "HSE06-D3(BJ)": -0.51, "ωB97M-V": -0.5, "spread": "0.18 eV (36%)"}, "desorption_barrier_of_the_by_product_eV": {"r²SCAN+rVV10": 0.69, "rev-vdW-DF2": 0.54, "optB88-vdW": 0.64, "HSE06-D3(BJ)": 0.54, "ωB97M-V": 0.65, "spread": "0.15 eV (22%)"}, "vibrations": "calculated", "log10_prefactor_per_second_at_250_C": 14.6}, "log10_rate_of_the_fastest_reaction_per_site_per_second": {"r²SCAN+rVV10": [1.3, 1.4, 0.9], "rev-vdW-DF2": [-0.6, -0.9, -1.2], "optB88-vdW": [0.1, 1.6, 1.0], "HSE06-D3(BJ)": [0.6, 0.1, -0.3], "ωB97M-V": [1.8, 2.0, 1.3], "spread": [2.4, 2.9, 2.5]}}}, "inhibitor_on_the_clean_surfaces": {"W(110)": {"cell": "1.13 nm², 64 atoms before the gas, 3×3 k-points and 540 eV", "whole_molecule": {"held_by": "2 bonds between its O and the face's W and 6 bonds between its C and the face's W", "shortest_distances_Å": {"its O to the face's W": 2.01, "its C to the face's W": 2.2}, "its_most_stretched_bond": "C–O, by 11%", "bader_charge_of_the_bound_molecule_e": -1.36, "binding_energy_eV": {"r²SCAN+rVV10": -3.12, "rev-vdW-DF2": -2.61, "optB88-vdW": -2.42, "spread": "0.70 eV (22%)"}, "vibrations": "calculated", "desorption": {"log10_prefactor_per_second_at_250_C": 20.7, "log10_rate_constant_per_second": {"r²SCAN+rVV10": [-16.9, -9.7, -4.8], "rev-vdW-DF2": [-10.7, -4.7, -0.6], "optB88-vdW": [-8.5, -2.9, 0.9], "spread": [8.4, 6.8, 5.7]}}}, "fastest_reaction_by_r²SCAN+rVV10_at_250_C": {"equation": "Hacac → C₅H₇O₂* + H*, by C–H scission", "doubts": ["Some of these results are doubtful; see the notes after them."], "sort": "scission of one of its C–H bonds", "lengths_at_its_top_Å": {"C–H, parting": 1.46}, "bader_charge_of_the_gas's_atoms_at_its_end_e": -1.91, "barrier_eV": {"r²SCAN+rVV10": 0.19, "rev-vdW-DF2": 0.18, "optB88-vdW": 0.21, "spread": "0.03 eV (16%)"}, "vibrations": "calculated", "log10_prefactor_per_second_at_250_C": 13.2, "notes_on_the_results": {"doubts": ["Its reaction energy is that of a lower form of the product, to which no way was calculated."]}}, "log10_rate_of_the_fastest_reaction_per_site_per_second": {"r²SCAN+rVV10": [5.4, 5.4, 5.3], "rev-vdW-DF2": [5.4, 5.4, 5.3], "optB88-vdW": [5.4, 5.4, 5.3], "spread": [0.0, 0.0, 0.0]}, "other_reactions": [{"equation": "Hacac → acac* + H*, by O–H scission"}]}, "SiO₂": {"cell": "1.45 nm², 101 atoms before the gas, 1×1 k-points and 540 eV", "whole_molecule": {"held_by": "1 hydrogen bond between its O and the face's H", "shortest_distances_Å": {"its O to the face's H": 1.67}, "bader_charge_of_the_bound_molecule_e": 0.05, "binding_energy_eV": {"r²SCAN+rVV10": -1.15, "rev-vdW-DF2": -1.07, "optB88-vdW": -1.32, "HSE06-D3(BJ)": -1.18, "ωB97M-V": -1.15, "spread": "0.25 eV (22%)"}, "vibrations": "calculated", "desorption": {"log10_prefactor_per_second_at_250_C": 18.1, "log10_rate_constant_per_second": {"r²SCAN+rVV10": [5.5, 7.9, 9.5], "rev-vdW-DF2": [6.5, 8.7, 10.2], "optB88-vdW": [3.5, 6.3, 8.2], "HSE06-D3(BJ)": [5.1, 7.6, 9.3], "ωB97M-V": [5.5, 7.9, 9.6], "spread": [3.0, 2.4, 2.0]}}}, "fastest_reaction_by_r²SCAN+rVV10_at_250_C": {"equation": "OH* + Hacac → acac* + H₂O", "doubts": ["Some of these results are doubtful; see the notes after them."], "sort": "condensation of its O–H with the face's O–H group", "lengths_at_its_top_Å": {"O–H, parting": 1.37, "Si–O, parting": 1.82, "H–O, forming": 1.07, "Si–O, forming": 1.77}, "barrier_eV": {"r²SCAN+rVV10": 1.35, "rev-vdW-DF2": 1.36, "optB88-vdW": 1.5, "HSE06-D3(BJ)": 1.45, "ωB97M-V": 1.43, "spread": "0.15 eV (11%)"}, "desorption_barrier_of_the_by_product_eV": {"r²SCAN+rVV10": 0.53, "rev-vdW-DF2": 0.36, "optB88-vdW": 0.45, "HSE06-D3(BJ)": 0.33, "ωB97M-V": 0.49, "spread": "0.20 eV (38%)"}, "vibrations": "calculated", "log10_prefactor_per_second_at_250_C": 11.8, "notes_on_the_results": {"doubts": ["A stretch of its way has no located saddle, and a higher one may lie there."]}}, "log10_rate_of_the_fastest_reaction_per_site_per_second": {"r²SCAN+rVV10": [-4.3, -3.6, -3.2], "rev-vdW-DF2": [-5.4, -4.6, -4.0], "optB88-vdW": [-4.3, -3.5, -3.0], "HSE06-D3(BJ)": [-4.3, -4.2, -3.7], "ωB97M-V": [-4.2, -4.0, -3.8], "spread": [1.2, 1.1, 1.0]}, "other_reactions": [{"equation": "Hacac → acac* + H*, by O–H scission, opening one of the face's Si–O bonds", "notes_on_the_results": {"doubts": ["At 250 °C its product mostly falls back."]}}]}}, "inhibitor_layers": {"W(110)": {"form": "a layer of C₅H₇O₂ from Hacac, held by C–W and O–W bonds (Hacac → C₅H₇O₂* + ½ H₂)", "molecules_in_the_cell": 4, "molecules_per_nm2": 2.7, "height_Å": 4.1, "bonds_to_the_face": {"C–W": {"for_each_molecule": 4.0, "mean_Å": 2.34}, "O–W": {"for_each_molecule": 4.5, "mean_Å": 2.16}}, "share_of_the_face_hidden_from_above": 0.91, "widest_opening_from_above_Å": 1.3, "widest_opening_with_one_missing_Å": 5.1, "energy_of_adding_the_first_eV": {"r²SCAN+rVV10": -3.42, "rev-vdW-DF2": -3.03, "optB88-vdW": -3.04, "spread": "0.39 eV (11%)"}, "loss_by_H₂O": {"equation": "C₅H₇O₂* + H₂O → Hacac + OH*", "doubts": ["Some of these results are doubtful; see the notes after them."], "top_eV": {"r²SCAN+rVV10": 0.13, "rev-vdW-DF2": 0.26, "optB88-vdW": 0.24, "spread": "0.13 eV (100%)"}, "note": "In r²SCAN+rVV10 its top is crossed far faster than this, and the rate is set by the escape of what leaves.", "reaction_energy_with_the_by_product_adsorbed_eV": {"r²SCAN+rVV10": 0.06, "rev-vdW-DF2": 0.15, "optB88-vdW": 0.13, "spread": "0.09 eV"}, "reaction_energy_with_the_by_product_in_the_gas_eV": {"r²SCAN+rVV10": 2.45, "rev-vdW-DF2": 2.14, "optB88-vdW": 2.11, "spread": "0.34 eV (14%)"}, "the_same_with_the_product_settled_to_a_lower_form_which_the_rates_do_not_use_eV": {"r²SCAN+rVV10": 1.88, "rev-vdW-DF2": 1.63, "optB88-vdW": 1.62, "spread": "0.26 eV (14%)"}, "vibrations": "calculated", "notes_on_the_results": {"doubts": ["The layer is crowded, in that its weakest molecule gains 0.5 eV less than a lone one in r²SCAN+rVV10. Any one molecule's loss can relieve that, so a fast loss may only thin the layer."]}}}, "SiO₂": {"doubts": ["Some of these results are doubtful; see the notes after them."], "molecules_in_the_cell": 1, "molecules_per_nm2": 0.7, "height_Å": 4.3, "bonds_to_the_face": {"O–Si": {"for_each_molecule": 2.0, "mean_Å": 1.82}}, "hydrogen_bonds": {"the face's O–H to its O": {"for_each_molecule": 1.0, "mean_Å": 1.97}}, "share_of_the_face_hidden_from_above": 0.24, "widest_opening_from_above_Å": 8.0, "face's_protons_left_in_the_cell": {"O–H": 7}, "energy_of_adding_the_first_eV": {"r²SCAN+rVV10": -1.19, "rev-vdW-DF2": -1.0, "optB88-vdW": -1.19, "HSE06-D3(BJ)": -1.16, "ωB97M-V": -1.25, "spread": "0.25 eV (21%)"}, "notes_on_the_results": {"doubts": ["By r²SCAN+rVV10 this form wouldn't be taken up in 100 s at 100 Pa and then stay for a second, between 100 and 300 °C, so the layer may not form.", "The layer that we call full hides 24% of the face, not counting the face's own groups, and has an opening 8.0 Å wide. One more molecule can be added, and only our criterion on its energy stops the layer there."]}}}, "precursor_on_a_full_layer": {"W(110)": {"cell": "1.48 nm², with 140 atoms in the slab and its layer, 2×2 k-points and a cutoff of 540 eV", "not_searched": ["No further reaction was searched, since in the learned potential the precursor reacts freely with the face itself."], "whole_molecule": {"held_by": "no bond or hydrogen bond, going by distances", "shortest_distances_Å": {"its O to an inhibitor's H": 2.37}, "height_of_its_Hf_above_the_undisturbed_layer's_highest_heavy_atom_Å": 3.2, "bader_charge_of_the_bound_molecule_e": -0.4, "binding_energy_eV": {"r²SCAN+rVV10": -0.83, "rev-vdW-DF2": -0.73, "optB88-vdW": -1.01, "spread": "0.28 eV (34%)"}, "vibrations": "estimated", "desorption": {"log10_prefactor_per_second_at_250_C": 17.7, "log10_rate_constant_per_second": {"r²SCAN+rVV10": [9.1, 10.8, 11.9], "rev-vdW-DF2": [10.3, 11.7, 12.6], "optB88-vdW": [7.0, 9.0, 10.4], "spread": [3.3, 2.7, 2.2]}}}, "fastest_reaction_by_r²SCAN+rVV10_at_250_C": {"equation": "Hf(NO₃)₄ → HfN₄O₁₂*, with its ring open, where the product has changes beyond this equation (1 more N–O bond parted)", "doubts": ["Some of these results are doubtful; see the notes after them."], "sort": "scission of its N–O bond", "reaction_energy_eV": {"r²SCAN+rVV10": -6.86, "rev-vdW-DF2": -6.02, "optB88-vdW": -6.5, "spread": "0.84 eV (12%)"}, "vibrations": "estimated", "notes_on_the_results": {"doubts": ["No barrier was found on the path to its product, so its rate is an upper limit.", "That nothing hinders its way from the gas is the learned potential's finding alone.", "Other bonds changed too, or an inhibitor was pushed up, and the energies include that."]}}, "log10_rate_of_the_fastest_reaction_per_site_per_second": {"r²SCAN+rVV10": [4.1, 4.0, 4.0], "rev-vdW-DF2": [4.1, 4.0, 4.0], "optB88-vdW": [4.1, 4.0, 4.0], "spread": [0.0, 0.0, 0.0]}}, "SiO₂": "It wasn't calculated, since this layer isn't shown to stay at any of these temperatures, by any of the methods."}, "precursor_on_a_layer_with_one_molecule_missing": {"W(110)": {"cell": "1.48 nm², with 126 atoms in the slab and its layer, 2×2 k-points and a cutoff of 540 eV", "not_searched": ["No further reaction was searched, since in the learned potential the precursor reacts freely with the face itself."], "whole_molecule": "No adsorbed state in which it stays whole is given.", "fastest_reaction_by_r²SCAN+rVV10_at_250_C": {"equation": "Hf(NO₃)₄ → HfN₄O₁₂*, with its ring open, where the product has changes beyond this equation (5 more N–O bonds parted)", "doubts": ["Some of these results are doubtful; see the notes after them."], "sort": "scission of its N–O bond", "reaction_energy_eV": {"r²SCAN+rVV10": -17.97, "rev-vdW-DF2": -16.42, "optB88-vdW": -17.0, "spread": "1.55 eV (9%)"}, "vibrations": "estimated", "notes_on_the_results": {"doubts": ["No barrier was found on the path to its product, so its rate is an upper limit.", "That nothing hinders its way from the gas is the learned potential's finding alone.", "Other bonds changed too, or an inhibitor was pushed up, and the energies include that."]}}, "log10_rate_of_the_fastest_reaction_per_site_per_second": {"r²SCAN+rVV10": [4.1, 4.0, 4.0], "rev-vdW-DF2": [4.1, 4.0, 4.0], "optB88-vdW": [4.1, 4.0, 4.0], "spread": [0.0, 0.0, 0.0]}, "other_reactions": [{"equation": "Hf(NO₃)₄ → its products* (N–O parted)", "doubts": ["Some of these results are doubtful; see the notes after them."], "r²SCAN+rVV10": {"reaction_energy_eV": -10.07}, "notes_on_the_results": {"doubts": ["No barrier was found.", "That nothing hinders its way from the gas is the learned potential's finding alone."]}}], "notes_on_the_results": {"doubts": ["No sound bound state of the whole precursor was found, but a pose reacted as DFT relaxed it."]}}, "SiO₂": "It wasn't calculated, since this layer isn't shown to stay at any of these temperatures, by any of the methods."}, "comparison": {"about": "These are calculated steps on ideal slabs, and no forecast of whether or where a film grows, even where the methods agree. A rule that we built on such steps called 22 of 50 published cases of selective deposition rightly (44%), where always saying “no selectivity” gets 25. What follows comes from the same states as the rates above. The precursor's uptake is how often an empty site gains it for at least a second. Where the bound molecule stays that long, every collision is assumed to count, less any that a calculated saddle before that state turns back. Otherwise it's the collisions times the chance of its likeliest reaction that leaves its central atom there. It has a range where a product can fall back or carry that atom off, or where the whole molecule, if it ignored its neighbours, would fill most sites but leaves within a second, as the further step that uses that state up takes a second or no time. Where r²SCAN+rVV10 has a by-product leave within that second, its calculated exit is the further step, and gives no range. By our own criterion the inhibitor stays where a lone molecule takes the layer's form within 100 s at 100 Pa, and then can't return to the gas within a second. A form that loses an H to a metal, or an acidic one to a bare metallic nitride's N or a metal's adsorbed O (whose hop to the metal is assumed), stays instead unless it's over 0.2 eV uphill in free energy, with that H adsorbed or gone as H₂ at 0.1 Pa, and always where we lack the H's energy. The layer is then taken to be complete, unless heat removes one of its molecules, or takes one over the top of a scission on a metal (other than a β hydrogen's), within a second, which may only thin it, and the precursor then has no rate. Nor has it where a form that wouldn't last crosses such a top, or loses one of two fragments other than H, sooner than it returns to the gas. Otherwise, where no form stays the surface is taken to be clean, though a few molecules may still break there, and where only another form does, whose layer wasn't calculated, the precursor has no rate. A layer is full by our own cut-off on what a further molecule gains, and a missing molecule's site is as it was before the inhibitor came. Further bonds, cross-links and reactions of a molecule's leftover ligands are left out, and only a few sorts of loss were searched. A form that has given off a by-product is assumed not to return, though on a hydroxylated oxide it might, by taking a neighbouring OH's proton.", "the_inhibitor's_fate": {"W(110)": {"note": "These leave out its decomposition, which has no calculated rate.", "r²SCAN+rVV10": ["stays unless it decomposes", "stays unless it decomposes", "stays unless it decomposes"], "rev-vdW-DF2": ["stays unless it decomposes", "stays unless it decomposes", "stays unless it decomposes"], "optB88-vdW": ["stays unless it decomposes", "stays unless it decomposes", "stays unless it decomposes"]}, "SiO₂": {"r²SCAN+rVV10": ["reacts too slowly to stay", "doesn't stay", "doesn't stay"], "rev-vdW-DF2": ["reacts too slowly to stay", "doesn't stay", "doesn't stay"], "optB88-vdW": ["reacts too slowly to stay", "doesn't stay", "doesn't stay"], "HSE06-D3(BJ)": ["reacts too slowly to stay", "doesn't stay", "doesn't stay"], "ωB97M-V": ["reacts too slowly to stay", "reacts too slowly to stay", "doesn't stay"]}}, "log10_of_the_precursor's_uptake_on_W(110)_over_that_on_SiO₂": {"without the inhibitor": {"r²SCAN+rVV10": ["0.0 to 1.8", 2.6, 3.2], "rev-vdW-DF2": [4.7, 5.0, 5.2], "optB88-vdW": ["0.0 to 1.5", 2.4, 3.0], "spread": [4.7, 2.6, 2.2]}}, "at_250_C": {"the inhibitor": "By r²SCAN+rVV10, on W(110) the inhibitor stays unless it decomposes, and on SiO₂ it doesn't stay. On W(110) the layer's form comes from scission of its O–H bond, but a lone molecule mostly reacts by scission of one of its C–H bonds, from which no way to that form was calculated. On W(110) no rate is given for the layer's loss by heat. On SiO₂ the inhibitor would react in about 10^3.6 s, so a longer dose or a slightly lower barrier would leave some of it.", "without the inhibitor": "By r²SCAN+rVV10, on W(110) the precursor is taken up by reacting (Hf(NO₃)₄ → HfN₃O₁₀* + O* + NO*, in which further bonds part too), at about 10^4 s⁻¹. On W(110) DFT didn't search for a barrier on the way to that path's start, so the rate may be too high. On SiO₂ the precursor is taken up by reacting (O–H* + Hf(NO₃)₄ → O–Hf(NO₃)₃* + HNO₃), at about 10^1 s⁻¹. Its calculated uptake is at least tenfold faster on W(110) by all 3 methods. It's over 1 s⁻¹ on both by r²SCAN+rVV10 and optB88-vdW."}}, "run_times": {"about": "Measured hours of all the calculations that this pair draws on, most of which other records share. A card is a GPU.", "programs": ["dft", "dft", "PET-MAD-S 1.6.0", "simple-dftd3 1.7"], "r²SCAN+rVV10": {"core_hours": 1016.53, "card_hours": 0.17}, "rev-vdW-DF2": {"core_hours": 85.84}, "optB88-vdW": {"core_hours": 93.92}, "HSE06-D3(BJ)": {"core_hours": 1.16, "card_hours": 0.09}, "ωB97M-V": {"core_hours": 9.74, "card_hours": 0.2}, "searches, and other runs": {"core_hours": 453.36, "card_hours": 0.24}}}